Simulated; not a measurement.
{"formula": "TiMn2P12", "space_group": "C2/c", "property": "band gap", "method": {"name": "HSE06, without phonons or spin–orbit coupling", "program": "dft", "known_error": "In our tests on 44 magnetic insulators of 3d metals, HSE06 missed the measured gap, mostly an edge of absorption, by 0.7 eV on average, and was usually too wide."}, "notes": ["The least direct gap is taken within one spin.", "Whether the gap is direct is judged in the zone of the magnetic cell, which is twice as large as the crystal's primitive cell and folds its bands.", "HSE06 can hold up moments and open a false gap in a compound that is really a metal, as many with one d electron or a mixed valence are.", "The remaining notes are on the crystal's structure and ground state.", "r²SCAN can give a metal moments that are too large, or that the real one lacks, and can choose the wrong order."], "caution": "Some of these results are doubtful; see the notes after them.", "values": {"band_gap_eV": 0.54, "gap_type": "between opposite spins", "least_direct_gap_eV": 0.68, "sizes_of_the_largest_moments_within_atomic_spheres_μB": {"Mn": 0.84, "Ti": 0.68}}, "structure": {"cell": {"a": 16.037, "b": 5.792, "c": 10.645, "beta": 115.22}, "sites": [["Ti", "4e", 0, 0.1972, 0.25], ["Mn", "8f", 0.1829, 0.3103, 0.0462], ["P", "8f", 0.0326, 0.4495, 0.9281], ["P", "8f", 0.0627, 0.148, 0.667], ["P", "8f", 0.1173, 0.0509, 0.508], ["P", "8f", 0.1572, 0.3254, 0.2438], ["P", "8f", 0.1782, 0.3266, 0.8364], ["P", "8f", 0.2261, 0.3202, 0.5744]], "relaxed_in": "r²SCAN", "starting_structure": "a calculated one from the Materials Project"}, "ground_state": {"method": "r²SCAN", "program": "dft", "energy_above_hull_meV_per_atom": 5, "band_gap_eV": 0.0, "magnetic_order": "ferromagnetic"}, "notes_on_the_results": {"notes": ["The valence top is in the minority spin, and the conduction bottom in the other.", "HSE06's run for the gap ends with other moments than the ground state's: the net moment per formula unit goes from 0.48 to 0.00 μB and some moments are opposed to the others.", "The structure was relaxed as a metal's, since r²SCAN leaves it no gap.", "The remaining notes are on the crystal's structure and ground state.", "In its magnetic order, a distortion shifts atoms by up to 0.03 Å, which is averaged out in the structure that is given.", "The ground state's bands, in r²SCAN, touch or overlap only slightly, and that functional can close a real gap."]}, "run_times": {"this_property": ["HSE06 single point with band energies, 4 runs (60 atoms, 8 k-points, spin-polarised): from 8.8 min (bands at 7 k-points) to 9.7 min (bands at 15 k-points) on 32 vCPUs (AMD EPYC), summing to 37 min.", "HSE06 single point (60 atoms, 8 k-points, spin-polarised): 59 min on 32 vCPUs (AMD EPYC).", "Together these used 51 vCPU-hours."]}}